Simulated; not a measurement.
{"formula": "LaFeSn2", "space_group": "P-1", "property": "Bader charges", "method": {"name": "r²SCAN, with Bader's analysis of the density", "program": "our DFT code", "known_error": "In our tests on over 100 crystals, our DFT code's and VASP's mean charges of an element differed by 0.01 e in the median, and by about 0.3 e at most, in perchlorates, where our DFT code's match a calculation with all the electrons."}, "notes": ["Sites are numbered by element in the order of the structure's list, and are given only where an element's atoms differ by 0.05 e or more.", "A Bader charge is not an oxidation state: in a salt it's usually smaller, and in an alloy it also counts how the atoms share the space.", "Our own script averages the atoms' charges, and gives any maximum of the density on a bond between two like atoms of a non-metal or metalloid to those atoms.", "Electrons between the atoms, as in an electride, count as an atom's unless the density has a maximum there.", "The values leave out spin–orbit coupling.", "The remaining notes are on the crystal's structure and ground state.", "r²SCAN puts the magnetic metals Cr, Fe and Co too low in energy beside many of their compounds, so one that has been made can seem unstable, most of all where that element is among its competing phases.", "r²SCAN can give a metal moments that are too large, or that the real one lacks, and can choose the wrong order."], "values": {"mean_charges_e": {"La": 1.47, "Fe": -0.16, "Sn": -0.65}, "charges_of_unlike_sites_e": {"Sn1": -0.8, "Sn2": -0.5}, "mean_basin_volumes_Å3": {"La": 24.7, "Fe": 16.6, "Sn": 29.4}}, "structure": {"cell": {"a": 4.625, "b": 4.692, "c": 9.514, "alpha": 104.22, "beta": 90, "gamma": 90.5}, "sites": [["La", "2i", 0.2484, 0.3571, 0.2819], ["Fe", "2i", 0.2283, 0.1364, 0.8652], ["Sn", "2i", 0.249, 0.0856, 0.5928], ["Sn", "2i", 0.2614, 0.7241, 0.0018]], "relaxed_in": "r²SCAN", "starting_structure": "a guess, made by putting other elements into a structure that a learned potential had relaxed, and scaling its cell"}, "ground_state": {"method": "r²SCAN", "program": "our DFT code", "energy_above_hull_meV_per_atom": 134, "magnetic_order": "antiferromagnetic"}, "notes_on_the_results": {"notes": ["The remaining notes are on the crystal's structure and ground state.", "The crystal's relaxation began in space group P2_1/m with 8 atoms in the primitive cell, and didn't keep that symmetry."]}, "run_times": {"this_property": ["Our DFT code, r²SCAN single point with Bader charges (16 atoms, 240 k-points, spin-polarised): 4.6 min on 16 vCPUs (Intel Xeon)."]}}